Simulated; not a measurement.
{"series": "Cl in place of O, in a stack of amorphous HfO₂ between TiN(001) electrodes with 5.2 more O per nm², by its depth", "what_changes": "its depth", "about": "These values are gathered from the members' own records, and the series may have further members that aren't given here. A pair of members is compared in the methods that have both. The methods disagree on it if two put it in opposite orders, each by more than any stated margin, and it's otherwise too close to tell if one is within that margin. Signs are counted likewise. A percentage is null where the mean size is within the margin. Agreement between methods doesn't show that they're right.", "quantities": [{"quantity": "the formation energy at the electrode's Fermi level, with atoms from their elements, in eV", "methods_and_checks": ["Plane-wave PAW DFT, with waves that fade out about a cutoff of 510 eV and end at 561, a shifted 2×2×1 k-mesh and 0.2 eV of Gaussian smearing, extrapolated to none. The meta-GGA r²SCAN relaxed all the atoms, and so did the screened hybrid HSE06 for a defect that was put over 3.5 Å into the oxide. The other values, with the meta-GGA LAK's and the GGA PBEsol's, are single points on r²SCAN's structures. Each functional's last run had a search for lower electronic states, and a free spin unless a note says otherwise. A hybrid gives the oxide the widest gap of these, and is the least suited to the metal. Against 10 measured barriers for electrons, in stacks with stoichiometric interfaces, HSE06 was 1.34 eV off on average (42% of their size), mostly too low. That failed our check, as it did no better between like cases than predicting no change. Against 8 measured barriers for electrons, in stacks with oxidised interfaces, HSE06 was 0.80 eV off on average (25% of their size), mostly too low. That failed our check, as it did no better between like cases than predicting no change. A defect's shift of the barrier had the measured sign in 9 of 9 cases in HSE06, as a median over sites, though 7 of those medians were under 0.1 eV. No formation energy or size of a shift was checked. The members also differ in their sites' own bonding. The cell is neutral, so any charge on the defect comes from the electrodes, whose Fermi level sets it. Every value is for this cell's 8.6 × 10¹³ defects per cm², with no correction to a lone defect. Inside the oxide that density favours smaller charges, lowers a positive defect's levels and raises a negative one's. No value has vibrations or temperature. In r²SCAN this glass's bands lie about 0.3 eV higher in its middle than near its faces, which a charged defect feels, and which the given edges average out. "], "members": [{"member": "2.3 Å from the electrode's outer plane at interface 1, where O287 had one Hf and one Ti", "HSE06": 1.22, "LAK": 1.38, "r²SCAN": 1.2, "PBEsol": 1.0}, {"member": "9.6 Å from the electrode's outer plane at interface 1, in the amorphous HfO₂, where O158 had four Hf", "note": "Its charge state is +1 in HSE06, LAK and r²SCAN.", "HSE06": 4.08, "LAK": 4.49, "r²SCAN": 4.11}], "agreement": {"margin": 0.05, "all methods": {"on_each_member's_sign": {"agree": 2, "disagree": 0}, "on_each_pair's_order": {"agree": 1, "disagree": 0}}, "LAK against HSE06": {"on_each_member's_sign": {"agree": 2, "disagree": 0}, "on_each_pair's_order": {"agree": 1, "disagree": 0}, "mean_difference": 0.285, "mean_absolute_difference_as_percent_of_the_mean_size": 10.8, "mean_absolute_difference_in_changes_between_members_as_percent_of_their_mean_size": 8.7}, "r²SCAN against HSE06": {"on_each_member's_sign": {"agree": 2, "disagree": 0}, "on_each_pair's_order": {"agree": 1, "disagree": 0}, "mean_difference": 0.005, "mean_absolute_difference_as_percent_of_the_mean_size": 0.9, "mean_absolute_difference_in_changes_between_members_as_percent_of_their_mean_size": 1.7}}}]}